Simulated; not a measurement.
{"formula": "Sc6GaSi2", "space_group": "Immm", "property": "magnetic moments under pressure", "method": {"name": "r²SCAN, from cells of slightly less and more volume with the shape and atoms relaxed, at 0 K", "program": "dft", "known_error": "In our tests of r²SCAN on three strongly magnetic metals, the net moment's fall with pressure was within 12% of the measured one in two of them, but three times too small in YFe₂, and in 29 crystals whose d ln m/d ln V was 1 or more, another meta-GGA found no magnetic order in half, and typically differed by a factor of two in the rest."}, "caution": "The crystal's structure or ground state is in some doubt; see the notes after the results.", "values": {"log_moment_slope_with_log_volume": 0.29, "hydrostatic_bulk_modulus_GPa": 81.2}, "structure": {"cell": {"a": 8.711, "b": 8.849, "c": 9.576}, "sites": [["Sc", "8l", 0, 0.2944, 0.3244], ["Sc", "8m", 0.1959, 0, 0.2478], ["Sc", "8n", 0.1809, 0.2736, 0], ["Ga", "2a", 0, 0, 0], ["Ga", "2c", 0.5, 0.5, 0], ["Si", "4e", 0.3522, 0, 0], ["Si", "4j", 0.5, 0, 0.3773]], "relaxed_in": "r²SCAN", "starting_structure": "a calculated one from the Alexandria database"}, "ground_state": {"method": "r²SCAN", "program": "dft", "energy_above_hull_meV_per_atom": 36, "magnetic_order": "antiferromagnetic", "kind_of_order_is_decided_in_this_method": false}, "notes_on_the_results": {"notes": ["With 2% less and more volume (steps of 0.02 in ln V), and the shape and atoms relaxed, in the same magnetic order, the pressure changes by +1.69 and −1.56 GPa, which is a bulk modulus of 81.2 GPa. Each 1% of volume changes a by 0.35%, b by 0.32% and c by 0.33%.", "The integral of the spin density's size, which is 0.19 μB per atom, changes by −0.64% when squeezed and by +0.52% when stretched, so d ln m/d ln V is 0.29.", "The remaining notes are on the crystal's structure and ground state.", "The magnetic order is undecided, since the lowest states are too close to rank with confidence. Only some starts reach its moments, and DFT often gives such a metal moments that the real one lacks, so this one's may not be real."]}, "run_times": {"this_property": ["r²SCAN relaxation in a fixed cell, 9 runs (36 atoms, 128 k-points, spin-polarised): from 84 s (2 steps) to 7.2 min (4 steps) on 16 vCPUs, summing to 42 min."]}}